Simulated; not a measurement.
{"material": "amorphous Hf₂Lu₂O₇ on 4H-SiC", "family": "amorphous insulators on GaN and silicon carbide", "design": {"channel": "4H-SiC", "host": "Hf", "guest": "Lu", "share": 0.5, "nitrogen": 0}, "what": "one periodic stack of amorphous Hf₂Lu₂O₇ and 4H-SiC(0001), with two interfaces", "formula": "Hf16Lu16C120H24O68Si120", "method": "Quenched from the melt with the learned potential PET-MAD, and partly relaxed in r²SCAN with the channel's inner planes held. The barriers use this stack's line-up, HSE06 edges for the channel, and dielectric-dependent PBE0 edges for the vibrating glass. The channel is two mirrored halves, whose backs are capped with hydrogen and face each other across a gap.", "check_against_measurements": {"summary": "Barriers for holes were compared with 18 photoemission values from three groups, mostly of simple oxides on GaN. A change of insulator within one group's values was 0.63 eV off, against 1.03 eV for predicting no change, but among the metal oxides alone it was hardly better than predicting no change. Barriers for electrons failed the same check (1.6 eV off, no better than no change), and oxynitrides, the interface's own dipole and the other properties are unchecked.", "properties": {"barrier for holes": {"bar": "missed, with an error in a change of 0.63 eV, where 0.5 was allowed and predicting no change gives 1.03", "least_change_taken_as_resolved": "0.65 eV"}}, "failed": {"barrier for electrons": "an error in a change of 1.63 eV, against a bar of 0.50 and 1.60 for predicting no change"}}, "known_limit": "Against 12 measured cases on GaN and SiC, ten of this method's conduction edges were within about 0.8 eV, as often high as low. MgO's was about 3 eV too low, and that of an oxide of Al and Ti 1.5 eV too high. So a change in the barrier for electrons between insulators was no better than predicting none.", "caveats": ["By our own rule, a cell is partly crystallised if its cations' strongest Bragg peak is over half a perfect crystal's. Glassy ones have 0.15 to 0.4 of it, and some lie between.", "The hybrid's gaps of these glasses can miss those of real films by about 2 eV either way. Silica's is 9.9 eV against a measured 8.9 (Afanas'ev and Stesmans, 2000), and MgO's barriers on GaN are 2.3 eV for holes and 0.1 for electrons, against a measured 1.2 and 2.8 (Supardan and colleagues, 2019)."], "against_photoemission": "This very pair wasn't compared. In the check's Al₂Hf₂O₇ on 4H-SiC, the insulator's conduction edge over the channel's valence edge is 0.24 eV below one group's measured value, and the barrier for holes is 1.01 eV above one group's measured value. In the check's HfO₂ on 4H-SiC, the insulator's conduction edge over the channel's valence edge is 0.23 eV above one group's measured value, and the barrier for holes is 0.57 eV above one group's measured value. This design may miss by another amount.", "quench_ps": 13.8, "partly_crystallised": false, "strongest_bragg_peak_of_the_cations": 0.275, "barriers_ev": {"electrons": 1.082, "holes": 1.81}, "r2scan_gap_at_one_k_point_ev": 2.015, "largest_force_left_ev_angstrom": 0.228, "structure_from_learned_potential": {"lattice_angstrom": [[9.228, 5.328, 0.0], [-9.228, 5.328, 0.0], [0.0, 0.0, 44.13]], "sites_fractional": [["Si", 0.9931, 0.4931, 0.62], ["Si", 0.1684, 0.8329, 0.6229], ["Si", 0.9967, 0.9967, 0.6217], ["Si", 0.1671, 0.3333, 0.6195], ["Si", 0.3302, 0.6635, 0.6212], ["Si", 0.3319, 0.1659, 0.6203], ["Si", 0.5044, 0.4999, 0.6192], ["Si", 0.6669, 0.8321, 0.6209], ["Si", 0.4995, 0.9949, 0.6222], ["Si", 0.6658, 0.3265, 0.62], ["Si", 0.8317, 0.6622, 0.6216], ["Si", 0.8346, 0.1622, 0.6203], ["C", 0.1633, 0.6638, 0.6077], ["C", 0.3337, 0.9991, 0.6076], ["C", 0.1641, 0.1642, 0.6069], ["C", 0.3348, 0.4998, 0.6065], ["C", 0.4976, 0.8286, 0.6071], ["C", 0.4996, 0.3301, 0.6063], ["C", 0.6689, 0.6669, 0.6064], ["C", 0.8334, 0.9971, 0.6062], ["C", 0.6663, 0.1602, 0.6066], ["C", 0.8305, 0.4967, 0.6062], ["C", 0.0004, 0.831, 0.6082], ["C", 0.9997, 0.3307, 0.606], ["Si", 0.166, 0.6666, 0.5643], ["Si", 0.3335, 0.9998, 0.5644], ["Si", 0.1658, 0.1659, 0.5639], ["Si", 0.3337, 0.5005, 0.5637], ["Si", 0.4995, 0.8325, 0.5642], ["Si", 0.4999, 0.3325, 0.5637], ["Si", 0.6674, 0.6671, 0.5638], ["Si", 0.8334, 0.9995, 0.5638], ["Si", 0.6662, 0.165, 0.564], ["Si", 0.8329, 0.4997, 0.5638], ["Si", 0.0002, 0.8329, 0.5647], ["Si", 0.9998, 0.3328, 0.5635], ["C", 0.1667, 0.5, 0.5498], ["C", 0.3333, 0.8333, 0.5498], ["C", 0.1667, 1.0, 0.5498], ["C", 0.3333, 0.3333, 0.5498], ["C", 0.5, 0.6667, 0.5498], ["C", 0.5, 0.1667, 0.5498], ["C", 0.6667, 0.5, 0.5498], ["C", 0.8333, 0.8333, 0.5498], ["C", 0.6667, 1.0, 0.5498], ["C", 0.8333, 0.3333, 0.5498], ["C", 0.0, 0.6667, 0.5498], ["C", 0.0, 0.1667, 0.5498], ["Si", 0.1667, 0.5, 0.5069], ["Si", 0.3333, 0.8333, 0.5069], ["Si", 0.1667, 1.0, 0.5069], ["Si", 0.3333, 0.3333, 0.5069], ["Si", 0.5, 0.6667, 0.5069], ["Si", 0.5, 0.1667, 0.5069], ["Si", 0.6667, 0.5, 0.5069], ["Si", 0.8333, 0.8333, 0.5069], ["Si", 0.6667, 1.0, 0.5069], ["Si", 0.8333, 0.3333, 0.5069], ["Si", 0.0, 0.6667, 0.5069], ["Si", 0.0, 0.1667, 0.5069], ["C", 0.1667, 0.6667, 0.4926], ["C", 0.3333, 0.0, 0.4926], ["C", 0.1667, 0.1667, 0.4926], ["C", 0.3333, 0.5, 0.4926], ["C", 0.5, 0.8333, 0.4926], ["C", 0.5, 0.3333, 0.4926], ["C", 0.6667, 0.6667, 0.4926], ["C", 0.8333, 0.0, 0.4926], ["C", 0.6667, 0.1667, 0.4926], ["C", 0.8333, 0.5, 0.4926], ["C", 0.0, 0.8333, 0.4926], ["C", 0.0, 0.3333, 0.4926], ["Si", 0.1667, 0.6667, 0.4498], ["Si", 0.3333, 0.0, 0.4498], ["Si", 0.1667, 0.1667, 0.4498], ["Si", 0.3333, 0.5, 0.4498], ["Si", 0.5, 0.8333, 0.4498], ["Si", 0.5, 0.3333, 0.4498], ["Si", 0.6667, 0.6667, 0.4498], ["Si", 0.8333, 0.0, 0.4498], ["Si", 0.6667, 0.1667, 0.4498], ["Si", 0.8333, 0.5, 0.4498], ["Si", 0.0, 0.8333, 0.4498], ["Si", 0.0, 0.3333, 0.4498], ["C", 1.0, 0.5, 0.4357], ["C", 0.1667, 0.8333, 0.4357], ["C", 0.0, 0.0, 0.4357], ["C", 0.1667, 0.3333, 0.4357], ["C", 0.3333, 0.6667, 0.4357], ["C", 0.3333, 0.1667, 0.4357], ["C", 0.5, 0.5, 0.4357], ["C", 0.6667, 0.8333, 0.4357], ["C", 0.5, 1.0, 0.4357], ["C", 0.6667, 0.3333, 0.4357], ["C", 0.8333, 0.6667, 0.4357], ["C", 0.8333, 0.1667, 0.4357], ["Si", 1.0, 0.5, 0.3928], ["Si", 0.1667, 0.8333, 0.3928], ["Si", 0.0, 0.0, 0.3928], ["Si", 0.1667, 0.3333, 0.3928], ["Si", 0.3333, 0.6667, 0.3928], ["Si", 0.3333, 0.1667, 0.3928], ["Si", 0.5, 0.5, 0.3928], ["Si", 0.6667, 0.8333, 0.3928], ["Si", 0.5, 1.0, 0.3928], ["Si", 0.6667, 0.3333, 0.3928], ["Si", 0.8333, 0.6667, 0.3928], ["Si", 0.8333, 0.1667, 0.3928], ["C", 0.1667, 0.6667, 0.3785], ["C", 0.3333, 0.0, 0.3785], ["C", 0.1667, 0.1667, 0.3785], ["C", 0.3333, 0.5, 0.3785], ["C", 0.5, 0.8333, 0.3785], ["C", 0.5, 0.3333, 0.3785], ["C", 0.6667, 0.6667, 0.3785], ["C", 0.8333, 0.0, 0.3785], ["C", 0.6667, 0.1667, 0.3785], ["C", 0.8333, 0.5, 0.3785], ["C", 0.0, 0.8333, 0.3785], ["C", 0.0, 0.3333, 0.3785], ["H", 0.1667, 0.6667, 0.3542], ["H", 0.3333, 0.0, 0.3542], ["H", 0.1667, 0.1667, 0.3542], ["H", 0.3333, 0.5, 0.3542], ["H", 0.5, 0.8333, 0.3542], ["H", 0.5, 0.3333, 0.3542], ["H", 0.6667, 0.6667, 0.3542], ["H", 0.8333, 0.0, 0.3542], ["H", 0.6667, 0.1667, 0.3542], ["H", 0.8333, 0.5, 0.3542], ["H", 0.0, 0.8333, 0.3542], ["H", 0.0, 0.3333, 0.3542], ["Si", 0.0029, 0.5081, 0.9979], ["Si", 0.1693, 0.8364, 0.9999], ["Si", 0.0063, 0.0054, 0.9989], ["Si", 0.1677, 0.3376, 0.0084], ["Si", 0.3361, 0.6712, 0.9978], ["Si", 0.3419, 0.1862, 0.0002], ["Si", 0.5115, 0.5097, 0.9988], ["Si", 0.6709, 0.8378, 0.9989], ["Si", 0.5031, 0.0055, 0.9991], ["Si", 0.6692, 0.3393, 0.9986], ["Si", 0.839, 0.6734, 0.9998], ["Si", 0.8293, 0.1741, 0.9994], ["C", 0.1708, 0.6706, 0.0138], ["C", 0.3357, 0.0095, 0.0126], ["C", 0.1691, 0.1712, 0.0151], ["C", 0.3383, 0.5043, 0.0129], ["C", 0.5028, 0.8368, 0.0132], ["C", 0.507, 0.3443, 0.0147], ["C", 0.672, 0.6738, 0.0142], ["C", 0.8376, 0.0071, 0.0125], ["C", 0.6661, 0.1715, 0.0147], ["C", 0.8365, 0.5049, 0.0137], ["C", 0.0044, 0.8394, 0.0143], ["C", 0.0005, 0.3388, 0.0134], ["Si", 0.1673, 0.6677, 0.0566], ["Si", 0.3341, 0.0018, 0.0563], ["Si", 0.1668, 0.1662, 0.0581], ["Si", 0.3352, 0.5015, 0.0574], ["Si", 0.5005, 0.8342, 0.0564], ["Si", 0.5019, 0.3354, 0.0571], ["Si", 0.6677, 0.6676, 0.0569], ["Si", 0.8334, 0.0006, 0.0562], ["Si", 0.666, 0.1671, 0.057], ["Si", 0.8338, 0.501, 0.0565], ["Si", 0.0004, 0.834, 0.0569], ["Si", 0.999, 0.3342, 0.0575], ["C", 0.1667, 0.5, 0.0712], ["C", 0.3333, 0.8333, 0.0712], ["C", 0.1667, 1.0, 0.0712], ["C", 0.3333, 0.3333, 0.0712], ["C", 0.5, 0.6667, 0.0712], ["C", 0.5, 0.1667, 0.0712], ["C", 0.6667, 0.5, 0.0712], ["C", 0.8333, 0.8333, 0.0712], ["C", 0.6667, 1.0, 0.0712], ["C", 0.8333, 0.3333, 0.0712], ["C", 0.0, 0.6667, 0.0712], ["C", 0.0, 0.1667, 0.0712], ["Si", 0.1667, 0.5, 0.1141], ["Si", 0.3333, 0.8333, 0.1141], ["Si", 0.1667, 1.0, 0.1141], ["Si", 0.3333, 0.3333, 0.1141], ["Si", 0.5, 0.6667, 0.1141], ["Si", 0.5, 0.1667, 0.1141], ["Si", 0.6667, 0.5, 0.1141], ["Si", 0.8333, 0.8333, 0.1141], ["Si", 0.6667, 1.0, 0.1141], ["Si", 0.8333, 0.3333, 0.1141], ["Si", 0.0, 0.6667, 0.1141], ["Si", 0.0, 0.1667, 0.1141], ["C", 0.1667, 0.6667, 0.1284], ["C", 0.3333, 0.0, 0.1284], ["C", 0.1667, 0.1667, 0.1284], ["C", 0.3333, 0.5, 0.1284], ["C", 0.5, 0.8333, 0.1284], ["C", 0.5, 0.3333, 0.1284], ["C", 0.6667, 0.6667, 0.1284], ["C", 0.8333, 0.0, 0.1284], ["C", 0.6667, 0.1667, 0.1284], ["C", 0.8333, 0.5, 0.1284], ["C", 0.0, 0.8333, 0.1284], ["C", 0.0, 0.3333, 0.1284], ["Si", 0.1667, 0.6667, 0.1712], ["Si", 0.3333, 0.0, 0.1712], ["Si", 0.1667, 0.1667, 0.1712], ["Si", 0.3333, 0.5, 0.1712], ["Si", 0.5, 0.8333, 0.1712], ["Si", 0.5, 0.3333, 0.1712], ["Si", 0.6667, 0.6667, 0.1712], ["Si", 0.8333, 0.0, 0.1712], ["Si", 0.6667, 0.1667, 0.1712], ["Si", 0.8333, 0.5, 0.1712], ["Si", 0.0, 0.8333, 0.1712], ["Si", 0.0, 0.3333, 0.1712], ["C", 1.0, 0.5, 0.1853], ["C", 0.1667, 0.8333, 0.1853], ["C", 0.0, 0.0, 0.1853], ["C", 0.1667, 0.3333, 0.1853], ["C", 0.3333, 0.6667, 0.1853], ["C", 0.3333, 0.1667, 0.1853], ["C", 0.5, 0.5, 0.1853], ["C", 0.6667, 0.8333, 0.1853], ["C", 0.5, 1.0, 0.1853], ["C", 0.6667, 0.3333, 0.1853], ["C", 0.8333, 0.6667, 0.1853], ["C", 0.8333, 0.1667, 0.1853], ["Si", 1.0, 0.5, 0.2282], ["Si", 0.1667, 0.8333, 0.2282], ["Si", 0.0, 0.0, 0.2282], ["Si", 0.1667, 0.3333, 0.2282], ["Si", 0.3333, 0.6667, 0.2282], ["Si", 0.3333, 0.1667, 0.2282], ["Si", 0.5, 0.5, 0.2282], ["Si", 0.6667, 0.8333, 0.2282], ["Si", 0.5, 1.0, 0.2282], ["Si", 0.6667, 0.3333, 0.2282], ["Si", 0.8333, 0.6667, 0.2282], ["Si", 0.8333, 0.1667, 0.2282], ["C", 0.1667, 0.6667, 0.2425], ["C", 0.3333, 0.0, 0.2425], ["C", 0.1667, 0.1667, 0.2425], ["C", 0.3333, 0.5, 0.2425], ["C", 0.5, 0.8333, 0.2425], ["C", 0.5, 0.3333, 0.2425], ["C", 0.6667, 0.6667, 0.2425], ["C", 0.8333, 0.0, 0.2425], ["C", 0.6667, 0.1667, 0.2425], ["C", 0.8333, 0.5, 0.2425], ["C", 0.0, 0.8333, 0.2425], ["C", 0.0, 0.3333, 0.2425], ["H", 0.1667, 0.6667, 0.2668], ["H", 0.3333, 0.0, 0.2668], ["H", 0.1667, 0.1667, 0.2668], ["H", 0.3333, 0.5, 0.2668], ["H", 0.5, 0.8333, 0.2668], ["H", 0.5, 0.3333, 0.2668], ["H", 0.6667, 0.6667, 0.2668], ["H", 0.8333, 0.0, 0.2668], ["H", 0.6667, 0.1667, 0.2668], ["H", 0.8333, 0.5, 0.2668], ["H", 0.0, 0.8333, 0.2668], ["H", 0.0, 0.3333, 0.2668], ["O", 0.076, 0.4396, 0.8388], ["O", 0.0175, 0.2207, 0.7802], ["Hf", 0.6132, 0.6944, 0.8125], ["O", 0.0013, 0.5105, 0.9618], ["Lu", 0.637, 0.1885, 0.9283], ["O", 0.8997, 0.6475, 0.7253], ["O", 0.845, 0.6848, 0.9628], ["O", 0.3839, 0.5762, 0.8215], ["O", 0.0023, 0.0433, 0.7181], ["O", 0.6705, 0.3137, 0.6562], ["O", 0.2358, 0.2593, 0.824], ["O", 0.1835, 0.7409, 0.8408], ["O", 0.7228, 0.0817, 0.7091], ["O", 0.1704, 0.6628, 0.712], ["Hf", 0.1347, 0.4967, 0.6863], ["O", 0.5303, 0.411, 0.9001], ["O", 0.026, 0.7156, 0.7788], ["O", 0.8357, 0.4199, 0.7753], ["Hf", 0.7298, 0.59, 0.6984], ["O", 0.8231, 0.6489, 0.6585], ["Hf", 0.9958, 0.5507, 0.7475], ["O", 0.3184, 0.1758, 0.6581], ["O", 0.2388, 0.1792, 0.9051], ["Lu", 0.935, 0.8359, 0.7557], ["O", 0.9921, 0.9969, 0.6593], ["O", 0.5021, 0.0028, 0.9622], ["Hf", 0.3505, 0.3585, 0.683], ["O", 0.2366, 0.4166, 0.7127], ["O", 0.9865, 0.1852, 0.9024], ["O", 0.6745, 0.6481, 0.8512], ["Lu", 0.02, 0.6655, 0.9304], ["Hf", 0.4323, 0.5783, 0.7409], ["O", 0.5152, 0.4959, 0.7125], ["O", 0.2912, 0.4349, 0.8851], ["O", 0.6702, 0.3534, 0.7127], ["O", 0.8305, 0.8725, 0.906], ["Hf", 0.6997, 0.6841, 0.9309], ["O", 0.8365, 0.5036, 0.8337], ["O", 0.027, 0.0199, 0.9621], ["O", 0.5047, 0.1948, 0.7813], ["Hf", 0.2761, 0.8917, 0.8766], ["Lu", 0.0332, 0.0249, 0.8825], ["O", 0.511, 0.4961, 0.6561], ["Lu", 0.6618, 0.8693, 0.8743], ["Lu", 0.2885, 0.6108, 0.8664], ["O", 0.4415, 0.8385, 0.8733], ["Hf", 0.7061, 0.482, 0.8726], ["O", 0.1838, 0.8457, 0.6603], ["O", 0.107, 0.8798, 0.9016], ["O", 0.8433, 0.1596, 0.6575], ["O", 0.3001, 0.3938, 0.7667], ["Lu", 0.2403, 0.0311, 0.9377], ["O", 0.8194, 0.6158, 0.9057], ["Hf", 0.1361, 0.2062, 0.7474], ["O", 0.6777, 0.843, 0.6575], ["O", 0.6754, 0.0198, 0.9088], ["O", 0.8168, 0.1859, 0.963], ["Lu", 0.8275, 0.0466, 0.8068], ["O", 0.3094, 0.6561, 0.6591], ["O", 0.4916, 0.9756, 0.6588], ["O", 0.5468, 0.3269, 0.8384], ["O", 0.1647, 0.8313, 0.9628], ["O", 0.3389, 0.2228, 0.9641], ["O", 0.2084, 0.6964, 0.9032], ["O", 0.5362, 0.6929, 0.9087], ["O", 0.8904, 0.0496, 0.8508], ["Hf", 0.3673, 0.8342, 0.6919], ["O", 0.4559, 0.7528, 0.7193], ["O", 0.7666, 0.786, 0.7126], ["O", 0.4087, 0.0285, 0.9098], ["O", 0.76, 0.3288, 0.8884], ["O", 0.977, 0.4676, 0.6571], ["Lu", 0.3585, 0.2939, 0.8659], ["O", 0.959, 0.3885, 0.7146], ["Lu", 0.3012, 0.1208, 0.8061], ["Lu", 0.8585, 0.046, 0.9374], ["O", 0.5278, 0.5285, 0.9616], ["O", 0.6232, 0.8736, 0.8238], ["O", 0.5825, 0.6241, 0.7696], ["O", 0.7606, 0.1961, 0.8248], ["Lu", 0.4814, 0.1904, 0.734], ["O", 0.8192, 0.8512, 0.7909], ["O", 0.657, 0.3331, 0.9625], ["O", 0.3459, 0.9851, 0.7137], ["O", 0.341, 0.6636, 0.9615], ["Lu", 0.1681, 0.0024, 0.6892], ["O", 0.1813, 0.3509, 0.6572], ["O", 0.1537, 0.0491, 0.7683], ["O", 0.6828, 0.8373, 0.9613], ["Hf", 0.1979, 0.409, 0.8052], ["Lu", 0.8983, 0.2575, 0.8687], ["Hf", 0.6896, 0.3162, 0.8084], ["O", 0.255, 0.0417, 0.8503], ["Hf", 0.7779, 0.2698, 0.6888], ["O", 0.3026, 0.2082, 0.7164], ["Lu", 0.4466, 0.8278, 0.9279], ["Hf", 0.0353, 0.5983, 0.815], ["O", 0.1343, 0.5405, 0.7802], ["Lu", 0.3582, 0.3968, 0.9282], ["Hf", 0.8115, 0.9712, 0.6898]]}, "structure_after_r2scan": {"lattice_angstrom": [[9.228, 5.328, 0.0], [-9.228, 5.328, 0.0], [0.0, 0.0, 44.13]], "sites_fractional": [["Si", 0.9959, 0.4973, 0.619], ["Si", 0.1676, 0.83, 0.6221], ["Si", 0.9926, 0.994, 0.622], ["Si", 0.1625, 0.331, 0.6193], ["Si", 0.3289, 0.6638, 0.6212], ["Si", 0.3289, 0.1615, 0.6207], ["Si", 0.5019, 0.4974, 0.6204], ["Si", 0.6625, 0.8294, 0.6203], ["Si", 0.4996, 0.9961, 0.6231], ["Si", 0.669, 0.3313, 0.6213], ["Si", 0.8302, 0.662, 0.622], ["Si", 0.8328, 0.1641, 0.6198], ["C", 0.1647, 0.6646, 0.6064], ["C", 0.3334, 0.9976, 0.6076], ["C", 0.1615, 0.1622, 0.6073], ["C", 0.3333, 0.4983, 0.6073], ["C", 0.496, 0.8297, 0.6072], ["C", 0.4989, 0.3287, 0.6073], ["C", 0.6656, 0.6643, 0.6067], ["C", 0.8306, 0.9963, 0.6065], ["C", 0.6645, 0.1631, 0.6074], ["C", 0.8306, 0.4982, 0.6061], ["C", 0.9991, 0.8303, 0.6084], ["C", 0.9982, 0.3312, 0.6055], ["Si", 0.1665, 0.6668, 0.5639], ["Si", 0.3337, 0.9995, 0.5645], ["Si", 0.1651, 0.1653, 0.5641], ["Si", 0.3337, 0.5003, 0.564], ["Si", 0.4989, 0.8327, 0.5642], ["Si", 0.5, 0.3322, 0.5642], ["Si", 0.6665, 0.6661, 0.564], ["Si", 0.8332, 0.9992, 0.5639], ["Si", 0.6656, 0.1657, 0.5643], ["Si", 0.8326, 0.4999, 0.5638], ["Si", 0.9998, 0.8326, 0.5647], ["Si", 0.9996, 0.3328, 0.5633], ["C", 0.1667, 0.5, 0.5498], ["C", 0.3333, 0.8333, 0.5498], ["C", 0.1667, 1.0, 0.5498], ["C", 0.3333, 0.3333, 0.5498], ["C", 0.5, 0.6667, 0.5498], ["C", 0.5, 0.1667, 0.5498], ["C", 0.6667, 0.5, 0.5498], ["C", 0.8333, 0.8333, 0.5498], ["C", 0.6667, 1.0, 0.5498], ["C", 0.8333, 0.3333, 0.5498], ["C", 0.0, 0.6667, 0.5498], ["C", 0.0, 0.1667, 0.5498], ["Si", 0.1667, 0.5, 0.5069], ["Si", 0.3333, 0.8333, 0.5069], ["Si", 0.1667, 1.0, 0.5069], ["Si", 0.3333, 0.3333, 0.5069], ["Si", 0.5, 0.6667, 0.5069], ["Si", 0.5, 0.1667, 0.5069], ["Si", 0.6667, 0.5, 0.5069], ["Si", 0.8333, 0.8333, 0.5069], ["Si", 0.6667, 1.0, 0.5069], ["Si", 0.8333, 0.3333, 0.5069], ["Si", 0.0, 0.6667, 0.5069], ["Si", 0.0, 0.1667, 0.5069], ["C", 0.1667, 0.6667, 0.4926], ["C", 0.3333, 0.0, 0.4926], ["C", 0.1667, 0.1667, 0.4926], ["C", 0.3333, 0.5, 0.4926], ["C", 0.5, 0.8333, 0.4926], ["C", 0.5, 0.3333, 0.4926], ["C", 0.6667, 0.6667, 0.4926], ["C", 0.8333, 0.0, 0.4926], ["C", 0.6667, 0.1667, 0.4926], ["C", 0.8333, 0.5, 0.4926], ["C", 0.0, 0.8333, 0.4926], ["C", 0.0, 0.3333, 0.4926], ["Si", 0.1667, 0.6667, 0.4498], ["Si", 0.3333, 0.0, 0.4498], ["Si", 0.1667, 0.1667, 0.4498], ["Si", 0.3333, 0.5, 0.4498], ["Si", 0.5, 0.8333, 0.4498], ["Si", 0.5, 0.3333, 0.4498], ["Si", 0.6667, 0.6667, 0.4498], ["Si", 0.8333, 0.0, 0.4498], ["Si", 0.6667, 0.1667, 0.4498], ["Si", 0.8333, 0.5, 0.4498], ["Si", 0.0, 0.8333, 0.4498], ["Si", 0.0, 0.3333, 0.4498], ["C", 1.0, 0.5, 0.4357], ["C", 0.1667, 0.8333, 0.4357], ["C", 0.0, 0.0, 0.4357], ["C", 0.1667, 0.3333, 0.4357], ["C", 0.3333, 0.6667, 0.4357], ["C", 0.3333, 0.1667, 0.4357], ["C", 0.5, 0.5, 0.4357], ["C", 0.6667, 0.8333, 0.4357], ["C", 0.5, 1.0, 0.4357], ["C", 0.6667, 0.3333, 0.4357], ["C", 0.8333, 0.6667, 0.4357], ["C", 0.8333, 0.1667, 0.4357], ["Si", 1.0, 0.5, 0.3928], ["Si", 0.1667, 0.8333, 0.3928], ["Si", 0.0, 0.0, 0.3928], ["Si", 0.1667, 0.3333, 0.3928], ["Si", 0.3333, 0.6667, 0.3928], ["Si", 0.3333, 0.1667, 0.3928], ["Si", 0.5, 0.5, 0.3928], ["Si", 0.6667, 0.8333, 0.3928], ["Si", 0.5, 1.0, 0.3928], ["Si", 0.6667, 0.3333, 0.3928], ["Si", 0.8333, 0.6667, 0.3928], ["Si", 0.8333, 0.1667, 0.3928], ["C", 0.1667, 0.6667, 0.3785], ["C", 0.3333, 0.0, 0.3785], ["C", 0.1667, 0.1667, 0.3785], ["C", 0.3333, 0.5, 0.3785], ["C", 0.5, 0.8333, 0.3785], ["C", 0.5, 0.3333, 0.3785], ["C", 0.6667, 0.6667, 0.3785], ["C", 0.8333, 0.0, 0.3785], ["C", 0.6667, 0.1667, 0.3785], ["C", 0.8333, 0.5, 0.3785], ["C", 0.0, 0.8333, 0.3785], ["C", 0.0, 0.3333, 0.3785], ["H", 0.1667, 0.6667, 0.3542], ["H", 0.3333, 0.0, 0.3542], ["H", 0.1667, 0.1667, 0.3542], ["H", 0.3333, 0.5, 0.3542], ["H", 0.5, 0.8333, 0.3542], ["H", 0.5, 0.3333, 0.3542], ["H", 0.6667, 0.6667, 0.3542], ["H", 0.8333, 0.0, 0.3542], ["H", 0.6667, 0.1667, 0.3542], ["H", 0.8333, 0.5, 0.3542], ["H", 0.0, 0.8333, 0.3542], ["H", 0.0, 0.3333, 0.3542], ["Si", 0.0013, 0.5045, 0.9983], ["Si", 0.1674, 0.8335, 0.9998], ["Si", 0.0031, 0.0029, 0.9993], ["Si", 0.1663, 0.3348, 0.0085], ["Si", 0.3338, 0.6671, 0.9983], ["Si", 0.3398, 0.1823, 0.0002], ["Si", 0.5101, 0.5062, 0.9994], ["Si", 0.6707, 0.8351, 0.9992], ["Si", 0.5011, 0.0009, 0.9991], ["Si", 0.6669, 0.3344, 0.9986], ["Si", 0.8374, 0.67, 0.0001], ["Si", 0.8278, 0.1697, 0.9995], ["C", 0.1693, 0.6683, 0.0139], ["C", 0.3344, 0.0063, 0.0125], ["C", 0.1674, 0.1685, 0.0153], ["C", 0.337, 0.5014, 0.0134], ["C", 0.5016, 0.8334, 0.0133], ["C", 0.5053, 0.3404, 0.0147], ["C", 0.671, 0.671, 0.0145], ["C", 0.8359, 0.0044, 0.0132], ["C", 0.6646, 0.1678, 0.0146], ["C", 0.8345, 0.5014, 0.0137], ["C", 0.0028, 0.8369, 0.0142], ["C", 0.9989, 0.3357, 0.0136], ["Si", 0.167, 0.6674, 0.0565], ["Si", 0.3339, 0.0014, 0.0562], ["Si", 0.1664, 0.1659, 0.0581], ["Si", 0.3347, 0.5007, 0.0575], ["Si", 0.5003, 0.8336, 0.0563], ["Si", 0.5018, 0.3347, 0.057], ["Si", 0.6676, 0.6671, 0.0569], ["Si", 0.8331, 0.0001, 0.0564], ["Si", 0.6657, 0.1663, 0.0568], ["Si", 0.8333, 0.5003, 0.0563], ["Si", 0.0, 0.8335, 0.0568], ["Si", 0.9988, 0.3335, 0.0575], ["C", 0.1667, 0.5, 0.0712], ["C", 0.3333, 0.8333, 0.0712], ["C", 0.1667, 1.0, 0.0712], ["C", 0.3333, 0.3333, 0.0712], ["C", 0.5, 0.6667, 0.0712], ["C", 0.5, 0.1667, 0.0712], ["C", 0.6667, 0.5, 0.0712], ["C", 0.8333, 0.8333, 0.0712], ["C", 0.6667, 1.0, 0.0712], ["C", 0.8333, 0.3333, 0.0712], ["C", 0.0, 0.6667, 0.0712], ["C", 0.0, 0.1667, 0.0712], ["Si", 0.1667, 0.5, 0.1141], ["Si", 0.3333, 0.8333, 0.1141], ["Si", 0.1667, 1.0, 0.1141], ["Si", 0.3333, 0.3333, 0.1141], ["Si", 0.5, 0.6667, 0.1141], ["Si", 0.5, 0.1667, 0.1141], ["Si", 0.6667, 0.5, 0.1141], ["Si", 0.8333, 0.8333, 0.1141], ["Si", 0.6667, 1.0, 0.1141], ["Si", 0.8333, 0.3333, 0.1141], ["Si", 0.0, 0.6667, 0.1141], ["Si", 0.0, 0.1667, 0.1141], ["C", 0.1667, 0.6667, 0.1284], ["C", 0.3333, 0.0, 0.1284], ["C", 0.1667, 0.1667, 0.1284], ["C", 0.3333, 0.5, 0.1284], ["C", 0.5, 0.8333, 0.1284], ["C", 0.5, 0.3333, 0.1284], ["C", 0.6667, 0.6667, 0.1284], ["C", 0.8333, 0.0, 0.1284], ["C", 0.6667, 0.1667, 0.1284], ["C", 0.8333, 0.5, 0.1284], ["C", 0.0, 0.8333, 0.1284], ["C", 0.0, 0.3333, 0.1284], ["Si", 0.1667, 0.6667, 0.1712], ["Si", 0.3333, 0.0, 0.1712], ["Si", 0.1667, 0.1667, 0.1712], ["Si", 0.3333, 0.5, 0.1712], ["Si", 0.5, 0.8333, 0.1712], ["Si", 0.5, 0.3333, 0.1712], ["Si", 0.6667, 0.6667, 0.1712], ["Si", 0.8333, 0.0, 0.1712], ["Si", 0.6667, 0.1667, 0.1712], ["Si", 0.8333, 0.5, 0.1712], ["Si", 0.0, 0.8333, 0.1712], ["Si", 0.0, 0.3333, 0.1712], ["C", 1.0, 0.5, 0.1853], ["C", 0.1667, 0.8333, 0.1853], ["C", 0.0, 0.0, 0.1853], ["C", 0.1667, 0.3333, 0.1853], ["C", 0.3333, 0.6667, 0.1853], ["C", 0.3333, 0.1667, 0.1853], ["C", 0.5, 0.5, 0.1853], ["C", 0.6667, 0.8333, 0.1853], ["C", 0.5, 1.0, 0.1853], ["C", 0.6667, 0.3333, 0.1853], ["C", 0.8333, 0.6667, 0.1853], ["C", 0.8333, 0.1667, 0.1853], ["Si", 1.0, 0.5, 0.2282], ["Si", 0.1667, 0.8333, 0.2282], ["Si", 0.0, 0.0, 0.2282], ["Si", 0.1667, 0.3333, 0.2282], ["Si", 0.3333, 0.6667, 0.2282], ["Si", 0.3333, 0.1667, 0.2282], ["Si", 0.5, 0.5, 0.2282], ["Si", 0.6667, 0.8333, 0.2282], ["Si", 0.5, 1.0, 0.2282], ["Si", 0.6667, 0.3333, 0.2282], ["Si", 0.8333, 0.6667, 0.2282], ["Si", 0.8333, 0.1667, 0.2282], ["C", 0.1667, 0.6667, 0.2425], ["C", 0.3333, 0.0, 0.2425], ["C", 0.1667, 0.1667, 0.2425], ["C", 0.3333, 0.5, 0.2425], ["C", 0.5, 0.8333, 0.2425], ["C", 0.5, 0.3333, 0.2425], ["C", 0.6667, 0.6667, 0.2425], ["C", 0.8333, 0.0, 0.2425], ["C", 0.6667, 0.1667, 0.2425], ["C", 0.8333, 0.5, 0.2425], ["C", 0.0, 0.8333, 0.2425], ["C", 0.0, 0.3333, 0.2425], ["H", 0.1667, 0.6667, 0.2668], ["H", 0.3333, 0.0, 0.2668], ["H", 0.1667, 0.1667, 0.2668], ["H", 0.3333, 0.5, 0.2668], ["H", 0.5, 0.8333, 0.2668], ["H", 0.5, 0.3333, 0.2668], ["H", 0.6667, 0.6667, 0.2668], ["H", 0.8333, 0.0, 0.2668], ["H", 0.6667, 0.1667, 0.2668], ["H", 0.8333, 0.5, 0.2668], ["H", 0.0, 0.8333, 0.2668], ["H", 0.0, 0.3333, 0.2668], ["O", 0.0547, 0.419, 0.8369], ["O", 0.9884, 0.1771, 0.782], ["Hf", 0.5863, 0.6636, 0.8125], ["O", 0.0011, 0.5046, 0.9622], ["Lu", 0.6223, 0.1725, 0.9282], ["O", 0.8448, 0.5712, 0.7218], ["O", 0.843, 0.6785, 0.963], ["O", 0.3614, 0.5446, 0.8196], ["O", 0.9632, 0.9337, 0.7237], ["O", 0.6847, 0.3387, 0.6588], ["O", 0.2096, 0.2408, 0.8265], ["O", 0.1589, 0.7204, 0.84], ["O", 0.7549, 0.0403, 0.712], ["O", 0.1593, 0.6543, 0.7123], ["Hf", 0.1309, 0.4935, 0.6853], ["O", 0.5185, 0.3978, 0.9006], ["O", 0.9875, 0.6792, 0.7753], ["O", 0.8287, 0.3933, 0.7759], ["Hf", 0.6949, 0.4936, 0.6896], ["O", 0.8169, 0.6501, 0.6589], ["Hf", 0.9824, 0.5254, 0.7459], ["O", 0.3093, 0.159, 0.6582], ["O", 0.2249, 0.1743, 0.9049], ["Lu", 0.8353, 0.7336, 0.754], ["O", 0.9789, 0.9825, 0.6603], ["O", 0.4985, 0.9923, 0.9623], ["Hf", 0.3277, 0.3364, 0.6822], ["O", 0.2875, 0.4697, 0.708], ["O", 0.9751, 0.1732, 0.8995], ["O", 0.6482, 0.6243, 0.8515], ["Lu", 0.0099, 0.6561, 0.9309], ["Hf", 0.4835, 0.5975, 0.7298], ["O", 0.499, 0.4142, 0.7135], ["O", 0.2848, 0.4386, 0.8868], ["O", 0.6389, 0.274, 0.7138], ["O", 0.8235, 0.8612, 0.9053], ["Hf", 0.6974, 0.6785, 0.9313], ["O", 0.8177, 0.4871, 0.8332], ["O", 0.0212, 0.0183, 0.9624], ["O", 0.5013, 0.189, 0.7807], ["Hf", 0.2582, 0.8741, 0.8767], ["Lu", 0.0243, 0.0135, 0.8794], ["O", 0.5064, 0.4836, 0.6581], ["Lu", 0.644, 0.8479, 0.8741], ["Lu", 0.2619, 0.5918, 0.8633], ["O", 0.4221, 0.8172, 0.8734], ["Hf", 0.6922, 0.464, 0.873], ["O", 0.1827, 0.835, 0.6593], ["O", 0.092, 0.8677, 0.9019], ["O", 0.8391, 0.1658, 0.6565], ["O", 0.2621, 0.3362, 0.7638], ["Lu", 0.2247, 0.0254, 0.9371], ["O", 0.8083, 0.5995, 0.9053], ["Hf", 0.1007, 0.1342, 0.7516], ["O", 0.6631, 0.8304, 0.6569], ["O", 0.6605, 0.003, 0.909], ["O", 0.8153, 0.1769, 0.9629], ["Lu", 0.7945, 0.0142, 0.8065], ["O", 0.3112, 0.6596, 0.659], ["O", 0.4996, 0.985, 0.6604], ["O", 0.5235, 0.3063, 0.8376], ["O", 0.1616, 0.8273, 0.9627], ["O", 0.333, 0.2167, 0.9641], ["O", 0.1899, 0.6791, 0.9028], ["O", 0.5294, 0.6814, 0.9111], ["O", 0.8625, 0.0235, 0.8503], ["Hf", 0.3607, 0.8321, 0.6917], ["O", 0.4672, 0.7701, 0.719], ["O", 0.6884, 0.7015, 0.7111], ["O", 0.3918, 0.0109, 0.9101], ["O", 0.7446, 0.3112, 0.8879], ["O", 0.993, 0.4909, 0.6556], ["Lu", 0.3431, 0.2956, 0.8668], ["O", 0.9543, 0.3619, 0.7127], ["Lu", 0.3132, 0.128, 0.8101], ["Lu", 0.8526, 0.039, 0.9357], ["O", 0.5265, 0.5233, 0.9623], ["O", 0.592, 0.8399, 0.8242], ["O", 0.5795, 0.5955, 0.7679], ["O", 0.7332, 0.169, 0.8249], ["Lu", 0.4372, 0.1881, 0.7357], ["O", 0.7951, 0.8218, 0.7924], ["O", 0.6525, 0.3225, 0.9625], ["O", 0.3316, 0.9802, 0.7132], ["O", 0.3361, 0.653, 0.9621], ["Lu", 0.1455, 0.9699, 0.6894], ["O", 0.1668, 0.3416, 0.6572], ["O", 0.191, 0.0412, 0.7705], ["O", 0.687, 0.834, 0.9619], ["Hf", 0.1778, 0.3798, 0.8004], ["Lu", 0.8796, 0.2384, 0.8662], ["Hf", 0.6768, 0.2992, 0.8077], ["O", 0.2361, 0.0251, 0.852], ["Hf", 0.7645, 0.2123, 0.6933], ["O", 0.2308, 0.1762, 0.7132], ["Lu", 0.4309, 0.8132, 0.9276], ["Hf", 0.0148, 0.5752, 0.8132], ["O", 0.1181, 0.5203, 0.7792], ["Lu", 0.3557, 0.4, 0.9292], ["Hf", 0.7965, 0.9035, 0.6909]]}, "definitions": "The barrier for holes is the channel's valence edge less the insulator's, and that for electrons is the insulator's conduction edge less the channel's. By our own rule, the glass's valence edge passes over one filled level for every 20 anions, which in oxides usually puts it 0.2 to 0.7 eV under the highest, and with nitrogen can put it further. Its conduction edge passes over up to as many empty levels that are spread over fewer than ten atoms.", "run_times": ["r²SCAN and HSE06 on the channel's crystal (8 atoms): 8 s on 16 vCPUs (Intel Xeon).", "melt, quench and vibrations of the glass with PET-MAD, 6 runs (99 atoms): 1,200 to 2,535 s each on 4 vCPUs (AMD EPYC, Intel Xeon).", "r²SCAN relaxation of the glass in the DFT code, 6 runs (99 atoms): 207 to 644 s each on 16 vCPUs (AMD EPYC, Intel Xeon).", "levels of the glass in the DFT code, once with HSE06 and twice with dielectric-dependent PBE0, 6 runs (99 atoms): 538 to 1,775 s each on 16 vCPUs (AMD EPYC, Intel Xeon).", "melt and quench of the insulator on the channel with PET-MAD, 10 runs (268 atoms): 843 to 1,823 s each on 16 vCPUs (AMD EPYC, Intel Xeon).", "r²SCAN relaxation of the stack in the DFT code, 10 runs (364 atoms): 290 to 634 s each on 16 vCPUs (Intel Xeon)."]}